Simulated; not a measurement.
{"formula": "IrSi3P3", "space_group": "P1", "property": "refractive index and optical absorption", "method": {"name": "r²SCAN by independent particles, moved to HSE06's gap, without excitons, local fields, phonons or spin–orbit coupling", "program": "dft", "known_error": "In our tests on 54 crystals with direct gaps over 1.2 eV, it missed the refractive index measured below the gap by 3% on average, while Abbe numbers were about a quarter too high, and absorption near the edge was often only half the measured."}, "notes": ["If p, d or f levels of Ir form a band edge, spin–orbit coupling mixes them, which can shrink the spread between polarisations.", "The onsets share the error of HSE06's gap. In our tests on nine compounds of Pd, Pt or Ir without moments, none an oxide, fluoride or chloride, HSE06 missed the measured gap by 0.3 eV on average, either way.", "Coordinates of k are in the reciprocal axes of the conventional cell.", "The remaining notes are on the crystal's structure and ground state.", "The gap in r²SCAN is typically 20 to 30% too narrow, by our tests."], "caution": "Some of these results are doubtful; see the notes after them.", "structure": {"cell": {"a": 4.905, "b": 4.927, "c": 5.492, "alpha": 108.78, "beta": 108.03, "gamma": 95.23}, "sites": [["Ir", "1a", 0, 0, 0], ["Si", "1a", 0.2907, 0.8433, 0.3413], ["Si", "1a", 0.4159, 0.4029, 0.1381], ["Si", "1a", 0.5965, 0.5925, 0.8656], ["P", "1a", 0.1614, 0.7093, 0.6549], ["P", "1a", 0.7085, 0.1627, 0.6491], ["P", "1a", 0.8488, 0.2945, 0.3502]], "relaxed_in": "r²SCAN", "starting_structure": "a calculated one from the Materials Project"}, "values": {"refractive_index_at_long_wavelengths": 3.76, "electronic_permittivity": 14.1, "refractive_index_at_589_nm": 4.68, "refractive_index_at_589_nm_by_polarisation": {"at 38° from b": 4.21, "at 5° from c": 4.88, "at 51° from a": 4.92}, "birefringence_at_long_wavelengths": 0.336, "birefringence_at_589_nm": 0.708, "abbe_number": null, "onset_of_direct_absorption_at_1_per_μm_eV": 2.13, "onset_above_band_gap_eV": 0.62, "onset_of_direct_absorption_at_10_per_μm_eV": 2.33, "direct_absorption_at_589_nm_per_μm": 0.71, "efficiency_of_an_ideal_solar_cell_0.5_μm_thick_by_direct_absorption_percent": 13.3}, "ground_state": {"method": "r²SCAN", "program": "dft", "energy_above_hull_meV_per_atom": 114, "magnetic_order": "none"}, "notes_on_the_results": {"notes": ["Every transition is moved up by 0.39 eV, which makes the least direct gap 2.07 eV, as in HSE06. The band gap in HSE06 is 1.51 eV, and without phonons nothing is absorbed between the two.", "The transition across r²SCAN's least direct gap, at the zone-boundary point k = (0, 0.5, −0.5), is allowed: its Kane energy 2|p|²/m is 1.06 eV, as a mean over polarisations.", "Some polarisation reaches 1 per μm at 2.08 eV, and at 2.22 eV all of them do, a spread of 0.14 eV. The first polarisation lies at 57° from c and the last at 23° from b, 77° apart.", "Up to 9 eV, the mean ε₂, smoothed by 0.1 eV, has peaks of 17 at 2.9 eV and 22 at 5.0 eV.", "Light of 589 nm lies above the direct gap, so the index there is the real part of a complex one, which we haven't tested and which can change fast with the wavelength. The mean index rises by 0.7942 from 656 to 486 nm, for an Abbe number of 4.6, which doesn't count, since the crystal absorbs at or near those wavelengths.", "Sunlight (AM1.5G) offers 28.7 mA/cm² above the band gap of 1.51 eV, of which a film 500 nm thick on a mirror, with no reflection at its front, absorbs 12.2 by direct transitions. With only the radiative loss of a perfect absorber with that gap, a film's efficiency would be 13.3%. With so indirect a gap a real film also absorbs with a phonon's help, as silicon does, and could be far more efficient.", "The remaining notes are on the crystal's structure and ground state.", "The crystal lies 114 meV per atom above another structure of this formula, one from our own calculations in space group Cm."]}, "run_times": {"this_property": ["HSE06 single point with band energies (7 atoms, 160 k-points, bands at 9 k-points): 20 s on 16 vCPUs (AMD EPYC).", "r²SCAN single point with independent-particle optics (7 atoms, 150 k-points, 75-point k-mesh for the optics, 52 bands, k·p interpolation between the k-points): 57 s on 4 vCPUs (Intel Xeon).", "r²SCAN single point with independent-particle optics (7 atoms, 150 k-points, 1 k-point for the optics, 17 empty bands): 31 s on 4 vCPUs (Intel Xeon).", "Together these used 11 vCPU-minutes."]}}